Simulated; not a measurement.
{"formula": "Fe(C3H6O)2(SCN)2", "space_group": "P-1", "property": "relaxed structure and formation energy", "method": {"name": "r²SCAN+rVV10", "program": "dft", "known_error": "On molecular and organic crystals with hydrogen in our tests, none with a Hubbard U, it put 14 formation energies 0.1 eV per atom below their measured enthalpies, and made volumes 5% too small, on average. Its competing phases and elements may have used any of our builds. Put on one zero, their energies agreed within 0.13 meV per atom in nine of ten, but about one magnetic run in fifty ended in another state."}, "notes": ["The hull is built from a list of measured and predicted phases of these elements, in the same method. Most of those were relaxed by a learned potential and then loosely by DFT, which in a few left the potential's cell as it was.", "In our tests the cohesive energies of 22 transition metals missed by 0.4 eV per atom on average, and a compound carries its elements' errors in proportion.", "The formation energy leaves out zero-point energy, which matters with so much hydrogen.", "An organic compound can lie far above the hull and still keep, since its bonds change only over high barriers.", "A label such as H1 counts that element's sites, in the structure's order.", "Without a U, the gap in r²SCAN+rVV10 of a compound with moments on an open d shell can be several times too narrow.", "r²SCAN+rVV10 can choose the wrong magnetic order, or give one to a crystal that really has none."], "caution": "Some of these results are doubtful; see the notes after them.", "structure": {"cell": {"a": 5.646, "b": 7.476, "c": 7.644, "alpha": 108.08, "beta": 100.25, "gamma": 96.9}, "sites": [["N", "2i", 0.24, 0.895, 0.8428], ["H", "2i", 0.0359, 0.5577, 0.7559], ["H", "2i", 0.1505, 0.6199, 0.4453], ["H", "2i", 0.1558, 0.3534, 0.6432], ["H", "2i", 0.3975, 0.5421, 0.1676], ["H", "2i", 0.406, 0.7295, 0.0651], ["H", "2i", 0.4795, 0.7825, 0.3141], ["Fe", "1a", 0, 0, 0], ["C", "2i", -0.0081, 0.4027, 0.6805], ["C", "2i", 0.103, 0.6916, 0.1941], ["C", "2i", 0.3613, 0.6854, 0.1798], ["C", "2i", 0.4136, 0.8583, 0.7847], ["O", "2i", 0.0322, 0.2313, 0.893], ["S", "2i", 0.3421, 0.1925, 0.2914]], "relaxed_in": "r²SCAN+rVV10", "before_relaxation": {"source": "a measured one from the Crystallography Open Database", "space_group": "P-1", "cell": {"a": 5.721, "b": 7.694, "c": 7.846, "alpha": 109.86, "beta": 99.98, "gamma": 97.29}, "sites": [["N", "2i", 0.2427, 0.8803, 0.8463], ["H", "2i", 0.0016, 0.5136, 0.7248], ["H", "2i", 0.0839, 0.6751, 0.4496], ["H", "2i", 0.1736, 0.3689, 0.6818], ["H", "2i", 0.3704, 0.5783, 0.1486], ["H", "2i", 0.4007, 0.7725, 0.1227], ["H", "2i", 0.4545, 0.7669, 0.3233], ["Fe", "1a", 0, 0, 0], ["C", "2i", 0.0082, 0.3821, 0.6771], ["C", "2i", 0.096, 0.7132, 0.2071], ["C", "2i", 0.3533, 0.7072, 0.1998], ["C", "2i", 0.413, 0.8414, 0.7937], ["O", "2i", 0.0293, 0.2098, 0.8757], ["S", "2i", 0.3434, 0.2159, 0.2803]]}}, "values": {"formation_energy_eV_per_atom": -0.227, "energy_above_hull_meV_per_atom": 219, "cohesive_energy_eV_per_atom": 4.53, "band_gap_eV": 0.74, "gap_is_direct": true, "least_direct_gap_eV": 0.74, "density_g_per_cm3": 1.61, "volume_Å3_per_atom": 10.98, "magnetic_order": "ferromagnetic", "kind_of_order_is_decided_in_this_method": false, "net_moment_μB_per_formula_unit": 4.0, "dimensions_of_bonding": 1, "is_polar": false, "nearest_neighbours_Å": {"H–C": 1.09, "N–C": 1.17, "C–O": 1.23, "C–S": 1.63, "N–Fe": 2.04}, "neighbours": {"N": "1 C at 1.17 Å and 1 Fe at 2.04 Å (C–N–Fe 166°)", "H1, H2, H3, H4, H5 and H6": "1 C at 1.09 to 1.10 Å", "Fe": "2 N at 2.04 Å, 2 O at 2.13 Å and 2 S at 2.56 Å [FeN₂O₂S₂ octahedron, angles 86 to 94°]", "C1 and C3": "3 H at 1.09 to 1.10 Å and 1 C at 1.49 Å", "C2": "1 O at 1.23 Å and 2 C at 1.49 Å", "C4": "1 N at 1.17 Å and 1 S at 1.63 Å (N–C–S 179°)", "O": "1 C at 1.23 Å and 1 Fe at 2.13 Å (C–O–Fe 138°)", "S": "1 C at 1.63 Å and 1 Fe at 2.56 Å (C–S–Fe 102°)"}, "lowest_mixture_of_other_formulas": [{"formula": "NH4FeS2", "space_group": "C2/m", "share_of_atoms": 0.296, "formation_energy_eV_per_atom": -0.474, "structure_is_from": "our own calculations"}, {"formula": "C", "share_of_atoms": 0.287}, {"formula": "NH3·H2O", "space_group": "Pbca", "share_of_atoms": 0.259, "formation_energy_eV_per_atom": -0.675}, {"formula": "H2O", "space_group": "R-3", "share_of_atoms": 0.111, "formation_energy_eV_per_atom": -1.067, "structure_is_from": "the Materials Project"}, {"formula": "CH4", "space_group": "I-43m", "share_of_atoms": 0.046, "formation_energy_eV_per_atom": -0.258, "structure_is_from": "the Materials Project"}], "energy_above_that_mixture_meV_per_atom": 219}, "measured": ["Measured at 100 K: a = 5.721 Å, b = 7.694 Å, c = 7.846 Å, α = 109.86°, β = 99.98° and γ = 97.29° (Inorganic Chemistry, 2012; COD 4330310). The relaxed volume is 5.4% smaller. In the measured cell, the relaxed fractional coordinates put every atom but H within 0.23 Å of its measured place, and every H within 0.61 Å. A measured place of H is often rough, above all where it was found with X-rays, which hardly see H and put it too near the atom that it is bonded to.", "Measured: volume 11.61 Å³/atom (100 K, diffraction)."], "notes_on_the_results": {"notes": ["DFT reaches this structure both by itself and after a learned potential has taken the relaxation's first steps. No distortion of lower symmetry was looked for, except any that an order of spins or orbitals brings, so the crystal may be unstable against one.", "Another state ties with parallel spins, which are shown by convention.", "Its volume ends 5% smaller than in the measured structure from which it began. The calculation leaves out thermal and zero-point expansion.", "The strongest bonds, judged by their lengths, form chains, and the shortest contact between those is N–H at 2.47 Å. Between atoms other than H it is C–C at 3.33 Å.", "The formation energy is relative to N₂ molecules, H₂ molecules, ferromagnetic bcc Fe, graphite, O₂ molecules and orthorhombic S₈.", "No other structure of this formula was found to lie lower.", "The magnetic order is undecided, since the lowest states are too close to rank with confidence.", "The band gap is direct, at Γ. Both edges of the gap belong to the minority spin. The valence bands are as high at the zone-boundary point k = (0, 0.5, 0), to within 0.01 eV. Here k is in the reciprocal axes of the conventional cell."]}, "run_times": {"relaxation_and_ground_state": ["The learned potential PET-OMat, first guess at the structure, which DFT may not use (27 atoms): 23 s on 4 vCPUs (AMD EPYC).", "r²SCAN+rVV10 single point, 20 runs: from 8 s (27 atoms, 80 k-points, light settings) to 52 s (108 atoms, 24 k-points, spin-polarised, light settings) on 16 vCPUs (AMD EPYC), summing to 7.6 min.", "r²SCAN+rVV10 relaxation, 9 runs: from 17 s (27 atoms, 140 k-points, 2 steps) to 1.8 min (27 atoms, 80 k-points, spin-polarised, 16 steps) on 16 vCPUs (AMD EPYC), summing to 6.3 min.", "r²SCAN+rVV10 single point with band energies, 2 runs (27 atoms, 140 k-points, spin-polarised): 28 s (bands at 21 k-points) and 39 s (bands at 246 k-points) on 16 vCPUs (AMD EPYC).", "Together these used 4.0 vCPU-hours."]}}